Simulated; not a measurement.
{"formula": "K2Np(PO4)2", "space_group": "P-3", "property": "magnetic ground state among collinear orders", "method": {"name": "r²SCAN+U (U = 1 eV on Np)", "program": "dft", "known_error": "Our tests don't give its error for the magnetic order of a compound of Np or Pu, and it can choose the wrong order, or give one to a crystal that really has none."}, "notes": ["The moments are spins alone, and a site's is that within a sphere whose radius is about 0.4 of its atom's shortest bond.", "The values with spin–orbit coupling rest on a further run, with no atom moved and the spins started along c. All the others leave it out. A small change in an actinide's spin doesn't show that the coupling matters little.", "The moments on neptunium are the spins alone, without the orbital moment, which opposes the spin and is usually as large or larger. The real moments on neptunium, and their order, may be quite different, or they may vanish."], "caution": "Some of these results are doubtful; see the notes after them.", "structure": {"cell": {"a": 5.204, "c": 9.372}, "sites": [["K", "2d", "1/3", "2/3", 0.356], ["Np", "1a", 0, 0, 0], ["P", "2d", "1/3", "2/3", 0.7972], ["O", "2d", "1/3", "2/3", 0.6359], ["O", "6g", 0.0695, 0.3742, 0.8553]], "relaxed_in": "r²SCAN+U (U = 1 eV on Np)", "starting_structure": "a guess, made by putting other elements into another crystal's structure, and relaxing or resizing it with learned potentials"}, "values": {"magnetic_order": "ferromagnetic", "kind_of_order_is_decided_in_this_method": false, "net_moment_μB_per_formula_unit": 3.0, "magnetisation_T": 0.16, "site_moments_μB": {"Np": 2.64}, "with_spin_orbit": {"sizes_of_spin_moments_μB": {"Np": 2.51}, "net_spin_moment_μB_per_formula_unit": 2.87}, "without_it_on_the_same_k_points": {"sizes_of_spin_moments_μB": {"Np": 2.64}, "net_spin_moment_μB_per_formula_unit": 3.0}, "list_of_orders": [{"order": "spins opposed in none of the Np–Np pairs at 5.20 Å and all at 9.37 Å", "energy_meV_per_magnetic_atom": -0.1}, {"order": "parallel spins", "energy_meV_per_magnetic_atom": 0}, {"order": "spins opposed in 2/3 of the Np–Np pairs at 5.20 Å and none at 9.37 Å", "energy_meV_per_magnetic_atom": 0.3}, {"order": "spins opposed in 2/3 of the Np–Np pairs at 5.20 Å and all at 9.37 Å", "energy_meV_per_magnetic_atom": 0.4}]}, "ground_state": {"method": "r²SCAN+U", "program": "dft", "energy_above_hull_meV_per_atom": 0}, "notes_on_the_results": {"notes": ["By their coarse meshes of k-points, the list's energies can be several meV off.", "The lowest orders that were compared lie within 1 meV per magnetic atom of each other, so in this method the crystal would order only below about 10 K, if at all, unless other pairs of spins couple more strongly.", "The magnetic order is undecided, since the lowest states are too close to rank with confidence. One of them has opposed spins and no net moment, and the values are for another.", "This is the lowest state found from five collinear starts. The list's distances and energies, per Np, are from rougher runs with fewer k-points, on the structure relaxed from parallel spins. With the full k-points, and relaxed only where that promised a gain, the best other state lies within 0.1 meV per Np of it. In the rougher runs, an opposed order at +0.4 meV per Np has a gap in r²SCAN+U that is 0.08 eV wider than parallel spins'. The list leaves out the state without moments, which lies at +2719.", "The electrons with a U may settle in several states, and this is the lowest that a search found in this cell. A run that starts from free atoms' orbitals, with high parallel spins, ends instead in a metal. That lies 66 meV per atom above the lowest state that a search of the orbitals finds, with both on a starting guess that a learned potential had relaxed and DFT hadn't."]}}